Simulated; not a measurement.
{"formula": "Sr4CoSbO8", "space_group": "Cmmm", "property": "band gap and magnetic moments under pressure", "method": {"name": "r²SCAN+U (U = 2.3 eV on Co), from cells of slightly less and more volume with the shape and atoms relaxed, at 0 K", "program": "dft", "known_error": "In our tests of r²SCAN on nine mostly stiff crystals without moments, the gap's dE/d ln V was on average 1.0 eV from the measured one and its dE/dP 7 meV per GPa, though a soft crystal's error per GPa can be many times that, and those tests say nothing of a magnet's slopes."}, "notes": ["The slopes leave out spin–orbit coupling, which can change them.", "The remaining notes are on the crystal's structure and ground state.", "In our tests on oxides, the gap in r²SCAN with a U missed measured ones by 0.5 eV on average, and was about as often too wide as too narrow.", "r²SCAN+U can choose the wrong magnetic order, or give one to a crystal that really has none."], "caution": "Some of these results are doubtful; see the notes after them.", "structure": {"cell": {"a": 5.641, "b": 12.405, "c": 5.635}, "sites": [["Sr", "4i", 0, 0.3553, 0], ["Sr", "4j", 0, 0.142, 0.5], ["Co", "2a", 0, 0, 0], ["Sb", "2c", 0.5, 0, 0.5], ["O", "4i", 0, 0.1568, 0], ["O", "4j", 0, 0.3383, 0.5], ["O", "8o", 0.2547, 0, 0.2549]], "relaxed_in": "r²SCAN+U (U = 2.3 eV on Co)", "starting_structure": "a calculated one, made by putting other elements into a structure from the Materials Project or the Crystallography Open Database and relaxing it with the learned potential PET-OMat"}, "values": {"gap_slope_with_pressure_meV_per_GPa": -2.0, "gap_slope_with_log_volume_eV": 0.24, "least_direct_gap_slope_with_log_volume_eV": 0.18, "log_moment_slope_with_log_volume": 0.03, "hydrostatic_bulk_modulus_GPa": 117}, "ground_state": {"method": "r²SCAN+U", "program": "dft", "energy_above_hull_meV_per_atom": 0, "band_gap_eV": 1.82, "band_gap_with_spin_orbit_eV": 1.81, "magnetic_order": "antiferromagnetic", "kind_of_order_is_decided_in_this_method": false}, "notes_on_the_results": {"notes": ["With 2% less and more volume (steps of 0.02 in ln V), and the shape and atoms relaxed, in the same magnetic order, the pressure changes by +2.47 and −2.22 GPa, which is a bulk modulus of 117 GPa. Each 1% of volume changes a by 0.40%, b by 0.20% and c by 0.40%.", "The r²SCAN+U gap changes by −5 meV when squeezed and by +4 meV when stretched, so dE/d ln V is 0.24 eV and dE/dP is −2.0 meV per GPa.", "The least direct gap changes by −4 meV when squeezed and by +3 meV when stretched, so its dE/d ln V is 0.18 eV and its dE/dP is −1.6 meV per GPa.", "The integral of the spin density's size, which is 0.28 μB per atom, changes by −0.05% when squeezed and by +0.05% when stretched, so d ln m/d ln V is 0.03.", "A slope of under 1 eV in the volume is within the method's error, so even its sign is unsure."]}, "run_times": {"this_property": ["r²SCAN+U relaxation in a fixed cell, 7 runs (28 atoms, 120 k-points, spin-polarised): from 33 s (3 steps) to 88 s (4 steps) on 16 vCPUs (AMD EPYC), summing to 7.7 min.", "r²SCAN+U single point with band energies, 3 runs (28 atoms, 120 k-points, bands at 49 k-points, spin-polarised): 40 to 87 s each on 16 vCPUs (AMD EPYC), summing to 2.8 min.", "Together these used 2.8 vCPU-hours."]}}